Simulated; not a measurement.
{"formula": "Cs2PuI4Br2", "space_group": "C2/m", "property": "relaxed structure and formation energy", "method": {"name": "r²SCAN+rVV10", "program": "dft", "known_error": "On compounds of Pa to Cm in our tests, with or without rVV10, it missed over 50 measured formation enthalpies by 0.07 to 0.08 eV per atom and 147 volumes by 2.2% on average."}, "notes": ["A learned potential took the relaxation's first steps, and DFT finished it. No distortion of lower symmetry was looked for, except any that an order of spins or orbitals brings, so the crystal may be unstable against one.", "The values with spin–orbit coupling rest on a further run, with no atom moved and the spins started along c. All the others leave it out. With Pa to Cm we haven't tested the coupling's effect on the formation energy against measurement, and it can differ much between functionals and between programs.", "The hull is built from a list of measured and predicted phases of these elements, in the same method. Most of those were relaxed by a learned potential and then loosely by DFT, which in a few left the potential's cell as it was.", "In our tests the cohesive energies of Th to Cm missed by up to 1 eV per atom.", "The density takes Pu's mass number as 244.", "Our list of phases has no other structure of this formula, so none was compared.", "A partly filled 5f shell has several states in r²SCAN, and a calculation can end in one that is up to 0.1 eV per atom above the lowest, with another gap and another ranking of the magnetic orders.", "The moments on plutonium are the spins alone, without the orbital moment, which opposes the spin and is usually as large or larger. The real moments on plutonium, and their order, may be quite different, or they may vanish.", "Plutonium has no stable isotope, so this crystal is radioactive.", "Its gap is called direct or indirect in the zone of the magnetic cell, which is twice as large as the crystal's primitive cell and folds its bands. r²SCAN puts the filled 5f levels of plutonium too high and the empty ones too low, so the real gap may be much wider than r²SCAN's, as it was by 1.5 to 2 eV in our tests of three dioxides.", "r²SCAN+rVV10 can choose the wrong magnetic order, or give one to a crystal that really has none."], "structure": {"cell": {"a": 13.679, "b": 8.199, "c": 6.826, "beta": 96.02}, "sites": [["Cs", "4i", 0.3411, 0, 0.7214], ["Pu", "2a", 0, 0, 0], ["I", "8j", 0.0988, 0.2553, 0.7764], ["Br", "4i", 0.1551, 0, 0.2868]], "relaxed_in": "r²SCAN+rVV10", "before_relaxation": {"source": "a calculated one from the Alexandria database", "space_group": "C2/m", "cell": {"a": 14.128, "b": 8.468, "c": 7.108, "beta": 96.84}, "sites": [["Cs", "4i", 0.3356, 0, 0.7308], ["Pu", "2a", 0, 0, 0], ["I", "8j", 0.0932, 0.2528, 0.7866], ["Br", "4i", 0.1558, 0, 0.2719]]}}, "values": {"formation_energy_eV_per_atom": -1.612, "energy_above_hull_meV_per_atom": 6, "cohesive_energy_eV_per_atom": 3.17, "band_gap_eV": 0.74, "gap_is_direct": false, "least_direct_gap_eV": 0.76, "density_g_per_cm3": 5.14, "volume_Å3_per_atom": 42.3, "magnetic_order": "antiferromagnetic", "kind_of_order_is_decided_in_this_method": true, "net_moment_μB_per_formula_unit": 0.0, "formation_energy_with_spin_orbit_eV_per_atom": -1.618, "band_gap_with_spin_orbit_eV": 0.84, "dimensions_of_bonding": 3, "is_polar": false, "nearest_neighbours_Å": {"Pu–Br": 2.73, "Pu–I": 3.0, "Cs–Br": 3.7}, "neighbours": {"Cs": "3 Br (1 at 3.70 and 2 at 4.10 Å) and 8 I at 3.97 to 4.10 Å [1 more Br at 4.84 Å]", "Pu": "2 Br at 2.73 Å and 4 I at 3.00 Å [PuBr₂I₄ octahedron]", "I": "1 Pu at 3.00 Å and 4 Cs at 3.97 to 4.10 Å", "Br": "1 Pu at 2.73 Å and 3 Cs (1 at 3.70 and 2 at 4.10 Å)"}, "lowest_mixture_of_other_formulas": [{"formula": "Cs2PuI6", "space_group": "P-3m1", "share_of_atoms": 0.667, "formation_energy_eV_per_atom": -1.475, "structure_is_by_analogy": true}, {"formula": "Cs2PuBr6", "space_group": "Fm-3m", "share_of_atoms": 0.333, "formation_energy_eV_per_atom": -1.905, "structure_is_by_analogy": true}], "energy_above_that_mixture_meV_per_atom": 6}, "notes_on_the_results": {"notes": ["The formation energy is relative to bcc Cs, distorted δ-Pu (not its usual form, antiferromagnetic in r²SCAN+rVV10, unlike the real metal), solid I₂ and solid Br₂.", "Spin–orbit coupling changes the gap by at most a third, and on average narrows the direct gaps by under a third of the least one, so the bands are taken not to be inverted by it."]}, "run_times": {"relaxation_and_ground_state": ["The learned potential PET-OMat, first guess at the structure, which DFT may not use (9 atoms): 12 s on 4 vCPUs (AMD EPYC).", "r²SCAN+rVV10 single point, 5 runs (9 atoms, spin-polarised): from 91 s (30 k-points, light settings) to 2.2 min (48 k-points, light settings) on 4 vCPUs (Intel Xeon), summing to 9.6 min.", "r²SCAN+rVV10 single point, 6 runs (spin-polarised): from 21 s (18 atoms, 16 k-points, light settings) to 1.7 min (18 atoms, 24 k-points, light settings) on 16 vCPUs, summing to 4.7 min.", "r²SCAN+rVV10 relaxation, 4 runs (spin-polarised): from 70 s (9 atoms, 144 k-points, 2 steps) to 6.3 min (18 atoms, 72 k-points, 2 steps) on 16 vCPUs, summing to 16 min.", "r²SCAN+rVV10 single point with band energies, 3 runs (18 atoms, spin-polarised): from 3.5 min (18 k-points, bands at 14 k-points) to 19 min (72 k-points, bands at 106 k-points) on 16 vCPUs, summing to 39 min.", "r²SCAN+rVV10+SOC single point with band energies, 2 runs (18 atoms, 18 k-points): 15 min (bands at 14 k-points) and 2.3 h (with a search for the band edges over many further k-points) on 16 vCPUs (Intel Xeon).", "Together these used 58 vCPU-hours."]}}